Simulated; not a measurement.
{"formula": "SrCaMnTiO6", "space_group": "P4mm", "property": "magnetic ordering temperature, exchange couplings and magnons", "method": {"name": "r²SCAN linear response, with a classical Monte Carlo", "program": "The DFT code and UppASD 6.0.2"}, "notes": ["The spins are turned slightly, with all the electrons free to relax, and the energy is mapped on E = −Σ J e·e over pairs of unit vectors, so a positive J favours parallel spins.", "The magnons are from linear spin-wave theory without anisotropy.", "The response leaves out the U with which the crystal was relaxed.", "The Curie–Weiss temperature is much rougher than an ordering temperature, and can have the wrong sign where couplings compete.", "A coupling's neighbours are the number of such pairs that an atom of its first site has, on average.", "With the same couplings, quantum spins S would have mean-field and Curie–Weiss temperatures (S + 1)/S times as large as these classical ones.", "The remaining notes are on the crystal's structure and ground state.", "In our tests on oxides, the gap in r²SCAN with a U missed measured ones by 0.5 eV on average, and was about as often too wide as too narrow.", "r²SCAN+U can choose the wrong magnetic order, or give one to a crystal that really has none."], "caution": "Some of these results are doubtful; see the notes after them.", "values": {"neel_temperature_K": 71, "mean_field_temperature_K": 189, "curie_weiss_temperature_K": -250, "model_keeps_the_order": true, "magnon_bandwidth_meV": 32, "fastest_magnon_speed_km_per_s": 13, "slowest_magnon_speed_km_per_s": 1.1, "mean_spins_with_what_they_induce_μB": {"Mn": 2.95}, "chief_couplings": [{"pair": "Mn–Mn", "distance_Å": 3.83, "neighbours": 4, "spins": "opposed", "J_meV": -14.0}, {"pair": "Mn–Mn", "distance_Å": 5.41, "neighbours": 4, "spins": "parallel", "J_meV": -1.3}, {"pair": "Mn–Mn", "distance_Å": 7.65, "neighbours": 4, "spins": "parallel", "J_meV": -0.49}, {"pair": "Mn–Mn", "distance_Å": 7.65, "neighbours": 2, "spins": "opposed", "J_meV": -0.35}]}, "structure": {"cell": {"a": 3.828, "c": 7.648}, "sites": [["Sr", "1a", 0, 0, 0], ["Ca", "1a", 0, 0, 0.4844], ["Mn", "1b", 0.5, 0.5, 0.2483], ["Ti", "1b", 0.5, 0.5, 0.7403], ["O", "1b", 0.5, 0.5, 0.0047], ["O", "1b", 0.5, 0.5, 0.4922], ["O", "2c", 0.5, 0, 0.2566], ["O", "2c", 0.5, 0, 0.7441]], "relaxed_in": "r²SCAN+U (U = 1.7 eV on Mn and 1.4 eV on Ti)", "starting_structure": "a calculated one from the Materials Project"}, "ground_state": {"method": "r²SCAN+U", "program": "dft", "energy_above_hull_meV_per_atom": 42, "magnetic_order": "antiferromagnetic"}, "notes_on_the_results": {"notes": ["In this calculation it is an insulator.", "All of one atom's couplings add up to: Mn +48.8 meV. In such a sum each counts as positive where it favours this order. The model fades them out between 7 and 14 Å, and each sum is of the faded ones, though the chief couplings are given whole. In the model, parallel spins lie 57 meV per spin above this order, with the structure held.", "In the model this order is stable against every small turn, so no spiral, canting or other order lies lower.", "In one direction its order has next to no stiffness, since its layers or chains are hardly coupled or since couplings cancel, and a lone layer or chain of such spins never quite orders. So the Monte Carlo's figure is only an estimate: the temperature at which the order spreads across the finite sample that was simulated, or across one of its layers. Whether and where the real crystal orders would depend on its anisotropy and on quantum fluctuations, which are left out.", "The response is on a k-mesh of 147 points, with a smearing of 0.05 eV.", "For Cr, Mn, Fe and Ni, r²SCAN's couplings are usually too strong (judging by Alaei et al., arXiv:2504.15764). Classical spins order too low, which partly hides that in the temperature.", "The remaining notes are on the crystal's structure and ground state.", "Another structure of this formula, one from the Materials Project in space group P2_1, lies 31 meV per atom below the crystal."]}, "run_times": {"this_property": ["r²SCAN single point (20 atoms, 75 k-points, spin-polarised, light settings): 16 s on 4 vCPUs (Intel Xeon).", "r²SCAN single point with exchange couplings (20 atoms, 147 k-points, spin-polarised): 1.8 min on 16 vCPUs (Intel Xeon).", "UppASD, classical Heisenberg Monte Carlo temperature scan with the model's ground state and spin waves (2 spins and 102 couplings per cell, supercells of some thousands of spins): 1.9 min on 2 vCPUs (Intel Xeon).", "Together these used 33 vCPU-minutes."]}}